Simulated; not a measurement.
{"formula": "Er3SiO4(SeO3)2F", "space_group": "Pnna", "property": "effective masses", "method": {"name": "r²SCAN without spin–orbit coupling or phonons, as the bare bands' conductivity masses, averaged over each edge's carriers at 300 K", "program": "Our DFT code and BoltzTraP2 26.3.1"}, "notes": ["A carrier's mass is the harmonic mean over directions.", "The distance to the next band is the least at one k-point, among the states within 0.1 eV of the edge.", "Real 4f levels, which are left out, can lie within the gap, and then take the place of a band edge.", "The remaining notes are on the crystal's structure and ground state.", "Er is calculated as trivalent, with its 4f electrons held in the core, so their moment and levels are left out. Its PAW file is pslibrary's, regenerated with an added f projector that was set by agreement with VASP.", "The gap in r²SCAN is usually too narrow, but the 4f levels that are left out, above all Pr's and Tb's, can really lie inside a wide gap, and make the real one narrower still."], "caution": "Some of these results are doubtful; see the notes after them.", "values": {"electron_mass_mₑ": 3.1, "electron_masses_by_direction_mₑ": {"along b": 1.4, "along c": 4.7, "along a": 38}, "electron_density_of_states_mass_mₑ": 8.5, "effective_density_of_conduction_states_at_300_K_per_cm3": 6.3e+20, "conduction_bottom_at": "Γ", "distance_to_the_next_conduction_band_eV": 0.0, "hole_mass_mₑ": 6.1, "hole_masses_by_direction_mₑ": {"along a": 3.0, "along c": 8.3, "along b": 34}, "hole_density_of_states_mass_mₑ": 6.6, "effective_density_of_valence_states_at_300_K_per_cm3": 4.3e+20, "valence_top_at": "Γ", "distance_to_the_next_valence_band_eV": 0.0}, "structure": {"cell": {"a": 5.859, "b": 15.27, "c": 10.21}, "sites": [["Er", "4c", 0.25, 0, 0.126], ["Er", "8e", 0.0686, 0.1524, 0.3867], ["Si", "4c", 0.25, 0, 0.6428], ["Se", "8e", 0.0278, 0.175, 0.883], ["O", "8e", 0.0181, 0.087, 0.9858], ["O", "8e", 0.0227, 0.5267, 0.7739], ["O", "8e", 0.1214, 0.7454, 0.0339], ["O", "8e", 0.1841, 0.6387, 0.2823], ["O", "8e", 0.23, 0.0888, 0.5537], ["F", "4d", 0.941, 0.25, 0.25]], "relaxed_in": "r²SCAN", "starting_structure": "a calculated one from the Materials Project"}, "ground_state": {"method": "r²SCAN", "program": "our DFT code", "energy_above_hull_meV_per_atom": 0, "magnetic_order_without_4f_moments": "none"}, "notes_on_the_results": {"on_the_method": {"known_error": "We have no test on bands as narrow as its electrons' and holes', whose masses depend strongly on the functional, and whose real carriers often hop as small polarons."}}, "run_times": {"this_property": ["Our DFT code, r²SCAN single point with band energies, 7 runs (68 atoms, 12 k-points): from 17 s (bands at 1 k-point) to 4.3 min (bands at 254 k-points) on 16 vCPUs, summing to 18 min.", "BoltzTraP2, band interpolation and Boltzmann transport (68 atoms, 19 bands, 606 irreducible k-points): 15 s on 4 vCPUs (AMD EPYC).", "Together these used 4.9 vCPU-hours."]}}